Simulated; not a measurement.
{"formula": "Zr6MoPd", "space_group": "I4/mmm", "property": "optical response and colour of a metal", "method": {"name": "r²SCAN", "program": "dft", "known_error": "In our tests on 21 metals, its reflectance near 633 nm missed the measured one by 4 percentage points in the median, but by 19 to 28 in copper, TiN and AuAl₂, and in an earlier test by 38 in VN."}, "notes": ["The spectrum is that of independent particles, without local fields or spin–orbit coupling. The free electrons' damping isn't calculated, but taken as 0.1 eV. The transitions between bands are smeared by 0.1 eV, and their lifetimes, which would smooth peaks and dips, are left out.", "A reflectance is a flat surface's at normal incidence, and the colour is that of its mirror reflection in daylight. They and ε are means over polarisations. The film is free-standing and has that mean ε, and the sunlight is AM1.5G. The sphere is far smaller than the wavelength, and a value for a range is a mean over photon energy.", "The lowest plasmon is taken as the first energy at which ε₁ rises through zero with an ε₂ under 2, or under 5 if that zero is sharp. The strongest peak of energy loss can lie far higher. Over 8 eV ε₁ often grazes zero, so the plasmon can be many eV wide, and another zero could have counted. Its energy hasn't been tested against measurement."], "values": {"unscreened_plasma_energy_of_free_electrons_eV": 3.7, "least_unscreened_plasma_energy_over_polarisations_eV": 3.02, "polarisation_of_plasmon_and_onset": "across c", "lowest_plasmon_eV": 15.79, "interband_onset_eV": null, "reflectance_percent": {"450 nm": 57, "550 nm": 59, "633 nm": 61, "650 nm": 61}, "permittivity_at_633_nm": {"ε1": -4.3, "ε2": 27}, "interband_ε2": {"0.5 eV": 125, "0.75 eV": 62, "1 eV": 44, "1.25 eV": 30, "1.5 eV": 31, "2 eV": 26, "3 eV": 16, "5 eV": 9.4}, "plasmonic_quality_−ε1/ε2_at_633_nm": 0.16, "colour_CIELAB": {"L*": 82, "a*": 0, "b*": 2, "C*": 2}, "sunlight_absorbed_by_an_opaque_piece_percent": 36, "daylight_through_a_10_nm_film_percent": 18, "width_of_hyperbolic_range_eV": 0.0, "absorption_of_a_small_sphere_in_water_um2_per_um3": {"400 to 700 nm": 13, "700 to 1350 nm": 4.4}, "mean_interband_ε2_from_800_to_2500_nm": 52}, "structure": {"cell": {"a": 4.707, "c": 15.003}, "sites": [["Zr", "4e", 0, 0, 0.2429], ["Zr", "8g", 0, 0.5, 0.1101], ["Mo", "2a", 0, 0, 0], ["Pd", "2b", 0, 0, 0.5]], "relaxed_in": "r²SCAN", "starting_structure": "a calculated one from the Alexandria database"}, "ground_state": {"method": "r²SCAN", "program": "dft", "energy_above_hull_meV_per_atom": 67, "magnetic_order": "none"}, "notes_on_the_results": {"notes": ["The free electrons' plasma energy is 3.70 eV (4.0 across c and 3.0 along c). The plasmon is given for light polarised across c, where the crystal conducts best. With the transitions between bands, the lowest plasmon lies at 15.79 eV, where that polarisation's ε₁ rises through zero and ε₂, with the free electrons' part, is 0.78.", "For light polarised across c, the ε₂ of the transitions between bands is already over 1 at 0.3 eV, the lowest energy that is looked at, so no onset is given. A clear window, in which it stays under 1 just above the plasmon, is looked for only where the plasmon lies under 5 eV.", "The absorption of a small sphere of it in water has no strong, clear peak between 0.5 and 5 eV, but rises to 57 μm² per μm³ by 5 eV. The sphere's plasmon needs ε₁ near −3.5 and a small ε₂."]}, "run_times": {"this_property": ["r²SCAN single point with independent-particle optics (8 atoms, 400 k-points, 200-point k-mesh for the optics, 142 bands, k·p interpolation between the k-points): 32 s on 4 vCPUs (AMD EPYC)."]}}